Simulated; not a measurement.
{"formula": "C16H26Cl2CoN2O2", "space_group": "P-1", "property": "band gap", "method": {"name": "HSE06, without phonons or spin–orbit coupling", "program": "dft", "known_error": "In our tests on 44 magnetic insulators of 3d metals, HSE06 missed the measured gap, mostly an edge of absorption, by 0.7 eV on average, and was usually too wide."}, "notes": ["The least direct gap is taken within one spin.", "Excitations within a partly filled d shell can absorb light far below this gap.", "Coordinates of k are in the reciprocal axes of the conventional cell.", "The remaining notes are on the crystal's structure and ground state.", "r²SCAN+rVV10 can choose the wrong magnetic order, or give one to a crystal that really has none."], "caution": "The crystal's structure or ground state is in some doubt; see the notes after the results.", "values": {"band_gap_eV": 3.89, "gap_type": "between opposite spins", "valence_top_at": "zone-boundary point k = (0, 0, 0.5)", "conduction_bottom_at": "zone-boundary point k = (0.5, 0, 0)", "least_direct_gap_eV": 4.43, "least_direct_gap_at": "zone-boundary point k = (0.5, 0, 0)"}, "structure": {"cell": {"a": 5.732, "b": 6.688, "c": 12.047, "alpha": 87.43, "beta": 82.89, "gamma": 72.53}, "sites": [["N", "2i", 0.2278, 0.7437, 0.0906], ["H", "2i", 0.0214, 0.7562, 0.5311], ["H", "2i", 0.1177, 0.3894, 0.7938], ["H", "2i", 0.0965, 0.7644, 0.7665], ["H", "2i", 0.2033, 0.6139, 0.0581], ["H", "2i", 0.2169, 0.385, 0.587], ["H", "2i", 0.3596, 0.8887, 0.4414], ["H", "2i", 0.3478, 0.5872, 0.825], ["H", "2i", 0.4037, 0.747, 0.0657], ["H", "2i", 0.3605, 0.2603, 0.3004], ["H", "2i", 0.3825, 0.9075, 0.6385], ["H", "2i", 0.4335, 0.8757, 0.8881], ["H", "2i", 0.4623, 0.8775, 0.2359], ["H", "2i", 0.4656, 0.6313, 0.6223], ["Co", "1a", 0, 0, 0], ["C", "2i", 0.0134, 0.3311, 0.741], ["C", "2i", 0.0658, 0.7513, 0.441], ["C", "2i", 0.068, 0.3273, 0.6255], ["C", "2i", 0.1779, 0.7426, 0.209], ["C", "2i", 0.2553, 0.826, 0.3905], ["C", "2i", 0.3128, 0.8212, 0.275], ["C", "2i", 0.2846, 0.7409, 0.7844], ["C", "2i", 0.4535, 0.7567, 0.6799], ["O", "2i", 0.2693, 0.9012, 0.8635], ["Cl", "2i", 0.2311, 0.237, 0.0441]], "relaxed_in": "r²SCAN+rVV10", "starting_structure": "a measured one from the Crystallography Open Database"}, "ground_state": {"method": "r²SCAN+rVV10", "program": "dft", "energy_above_hull_meV_per_atom": 126, "band_gap_eV": 1.75, "magnetic_order": "ferromagnetic", "kind_of_order_is_decided_in_this_method": false}, "notes_on_the_results": {"notes": ["The valence top is in the majority spin, and the conduction bottom in the other.", "The remaining notes are on the crystal's structure and ground state.", "Its volume ends 5% smaller than in the measured structure from which it began. The calculation leaves out thermal and zero-point expansion.", "The magnetic order is undecided, since the lowest states are too close to rank with confidence.", "The gap depends on the order: in r²SCAN+rVV10 and on the same k-points, another state, with opposed spins and no net moment, has a gap that is 0.10 eV wider."]}, "run_times": {"this_property": ["HSE06 single point with band energies (49 atoms, 18 k-points, bands at 6 k-points, spin-polarised): 73 s on 16 vCPUs (AMD EPYC)."]}}